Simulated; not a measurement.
{"formula": "EuPO4", "space_group": "P2_1/c", "property": "the elastic constants, and the bulk, shear and Young's moduli", "method": {"name": "small strains, starting from the crystal as relaxed in revPBE+D3", "program": "our DFT code", "run_in": "revPBE+D3", "as_run": ["Our DFT code strained the relaxed crystal, in revPBE+D3."], "in_general": "The cell is strained slightly along each independent direction, its atoms are relaxed, and the elastic constants are read from the stresses, in the ground state's own method and magnetic order. The moduli are Hill's means for a dense polycrystal at 0 K. They say how a perfect crystal gives at first, and nothing of when it yields or breaks. Our DFT code, VASP or ABINIT gives the forces and stresses, and our own scripts fit the constants to them. Outside our DFT code they also relax the atoms, and they correct VASP's stress for its cutoff.", "caveats": ["The ground state's runs didn't search the filling of the open d or f shell, so a state of lower energy, perhaps with a gap, may have been missed."]}, "notes": ["Our DFT code strained the relaxed crystal, in revPBE+D3."], "values": {"bulk_modulus_in_GPa": 99, "shear_modulus_in_GPa": 52, "Young's_modulus_in_GPa": 132}, "structure": {"cell": {"a": 6.409, "b": 6.947, "c": 8.106, "beta": 126.37}, "sites": [["Eu", "4e", 0.1814, 0.1589, 0.2812], ["P", "4e", 0.3105, 0.6633, 0.1964], ["O", "4e", 0.1197, 0.6631, 0.6164], ["O", "4e", 0.1903, 0.5056, 0.2518], ["O", "4e", 0.3377, 0.6038, 0.0255], ["O", "4e", 0.4074, 0.2121, 0.1224]], "relaxed_in": "revPBE+D3", "starting_structure": "a measured one from the Crystallography Open Database"}, "notes_on_the_results": {"notes": ["Elastic constants in GPa (atoms relaxed under strains of about 2%, x along a and y in the plane of a and b): C₁₁ = 211, C₁₂ = 51.6, C₁₃ = 58.9, C₂₂ = 189, C₂₃ = 58.4, C₃₃ = 163, C₄₄ = 48.2, C₅₅ = 45.0, C₆₆ = 44.7, C₁₅ = 1.4, C₂₅ = −14.2, C₃₅ = −11.3, C₄₆ = −11.4.", "A polycrystal, by Hill's mean: bulk modulus 98.8 GPa, shear modulus 51.8 GPa, Young's modulus 132 GPa, Poisson's ratio 0.28."]}, "run_times": {"this_calculation": ["Our DFT code, revPBE+D3 relaxation in a fixed cell for the elastic constants, 9 runs (24 atoms, 8×8×8 k-mesh, spin-polarised): from 3.9 min (5 steps) to 13 min (7 steps) on 16 vCPUs (AMD EPYC), summing to 78 min."]}}